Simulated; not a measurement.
{"formula": "Ni5IrZn4", "space_group": "P4/mmm", "property": "electric field gradients and quadrupole couplings", "method": {"name": "r²SCAN", "program": "our DFT code", "known_error": "These runs use our DFT code's usual PAW data, as the ground state did."}, "notes": ["The gradients are for atoms at rest. Vzz is the tensor's principal value of largest size. A coupling is the size of eQVzz/h, for the isotope's tabulated quadrupole moment Q (Stone, IAEA, INDC(NDS)-0833, 2021). A site's number counts its element's sites in the structure's order.", "Spin–orbit coupling is left out, which can move the gradients at and beside Ir. In our tests it moved some heavy elements' by next to nothing, and Bi's in Bi₂Se₃ by over half.", "The gradients are those of the magnetic state, whose order, uneven filling of the orbitals or slight distortion can give a site a gradient or an asymmetry that the structure's symmetry forbids. Where it makes a site's atoms differ, the largest is given. An NQR line leaves out the hyperfine field of that order, which would split it.", "The remaining notes are on the crystal's structure and ground state.", "The magnetic orders were compared without spin–orbit coupling, which is strong on Ir, and can change which is lowest."], "caution": "Some of these results are doubtful; see the notes after them.", "structure": {"cell": {"a": 2.664, "c": 16.615}, "sites": [["Ni", "1a", 0, 0, 0], ["Ni", "2g", 0, 0, 0.1953], ["Ni", "2g", 0, 0, 0.3943], ["Ir", "1d", 0.5, 0.5, 0.5], ["Zn", "2h", 0.5, 0.5, 0.0976], ["Zn", "2h", 0.5, 0.5, 0.293]], "relaxed_in": "r²SCAN", "starting_structure": "a calculated one from the Alexandria database"}, "values": {"sites": {"Ni1": {"Vzz_1e21_V_per_m2": 2.63, "asymmetry": 0.0, "isotope": "61Ni", "quadrupole_coupling_size_MHz": 10.3, "highest_NQR_line_MHz": 5.15}, "Ni2": {"Vzz_1e21_V_per_m2": 2.59, "asymmetry": 0.0, "isotope": "61Ni", "quadrupole_coupling_size_MHz": 10.2, "highest_NQR_line_MHz": 5.08}, "Ni3": {"Vzz_1e21_V_per_m2": -0.97, "asymmetry": 0.0, "isotope": "61Ni", "quadrupole_coupling_size_MHz": 3.78, "highest_NQR_line_MHz": 1.89}, "Ir": {"Vzz_1e21_V_per_m2": 1.54, "asymmetry": 0.0, "Vzz_axis": "along c", "isotope": "191Ir", "quadrupole_coupling_size_MHz": 30.5, "highest_NQR_line_MHz": 15.2}, "Zn1": {"Vzz_1e21_V_per_m2": -1.59, "asymmetry": 0.0, "isotope": "67Zn", "quadrupole_coupling_size_MHz": 4.69, "highest_NQR_line_MHz": 1.41}, "Zn2": {"Vzz_1e21_V_per_m2": -1.26, "asymmetry": 0.0, "isotope": "67Zn", "quadrupole_coupling_size_MHz": 3.73, "highest_NQR_line_MHz": 1.12}}}, "ground_state": {"method": "r²SCAN", "program": "our DFT code", "energy_above_hull_meV_per_atom": 24, "magnetic_order": "ferromagnetic", "kind_of_order_is_decided_in_this_method": false}, "notes_on_the_results": {"notes": ["By Löwdin's projections in our DFT code, Ir's d orbitals hold 8.01 electrons, and dxy + dx²−y² − (dxz + dyz)/2 − dz² is −0.14, with z along the axis of Vzz. These counts move charge from anions to cations, so they compare only between sites with like neighbours, and to about 0.03 electron. A positive imbalance makes Vzz more positive, but uneven p orbitals, which aren't counted, often outweigh it.", "The gradient at Ir is less sure than the known error says.", "The gradient at Ni1, Ni2 and Ni3 is less sure than the known error says. In our repeats of gradients over 0.3 × 10²¹ V/m² that passed our other checks, our DFT code's and VASP's sizes differed by over a quarter at 17 of 48 sites of Ni, against 4% of the sites of most other elements.", "At Ni1, Ni2, Ni3, Zn1 and Zn2, a coarser mesh of k-points may change the gradient by up to a quarter, or by 0.04 × 10²¹ V/m² where it is small.", "The remaining notes are on the crystal's structure and ground state.", "The magnetic order is undecided, since the lowest states are too close to rank with confidence. DFT often gives a metal weak moments that the real one lacks, so this one's may not be real."]}, "run_times": {"this_property": ["Our DFT code, r²SCAN single point with electric field gradients (10 atoms, 3,456 k-points, spin-polarised): 80 s on 16 vCPUs (Intel Xeon).", "Our DFT code, r²SCAN single point with electric field gradients on a coarser k-mesh as a check (10 atoms, 1,734 k-points, spin-polarised): 2.7 min on 4 vCPUs (Intel Xeon).", "Our DFT code, r²SCAN single point (10 atoms, 784 k-points, spin-polarised): 4.0 min on 4 vCPUs (AMD EPYC).", "Together these used 48 vCPU-minutes."]}}